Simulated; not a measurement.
{"formula": "V2Fe3Zn", "space_group": "P4/mmm", "property": "magnetic ground state among collinear orders", "method": {"name": "r²SCAN", "program": "dft", "known_error": "On metals of V to Ni other than oxides and halides in our tests, it told rightly whether a magnet has a net moment or is an antiferromagnet in 82 of 96, made strong magnets' net moments 14% too large on average, and gave moments to 13 of 22 that have no magnetic order. Its competing phases and elements may have used any of our builds. Put on one zero, their energies agreed within 0.13 meV per atom in nine of ten, but about one magnetic run in fifty ended in another state."}, "notes": ["The moments are spins alone, and a site's is that within a sphere whose radius is about 0.4 of its atom's shortest bond.", "A label such as Fe1 counts that element's sites, in the structure's order.", "r²SCAN puts the magnetic metals Cr, Fe and Co too low in energy beside many of their compounds, so one that has been made can seem unstable, most of all where that element is among its competing phases.", "Plain r²SCAN's moments in the antiferromagnetic metals that we tested were about right where the measured ones are large, but 1 to 2 μB too high where those are about 2 μB or less. Plain r²SCAN also gives moments, small or large, to many metals that have no magnetic order."], "caution": "Some of these results are doubtful; see the notes after them.", "structure": {"cell": {"a": 2.98, "c": 8.419}, "sites": [["V", "2g", 0, 0, 0.1729], ["Fe", "1c", 0.5, 0.5, 0], ["Fe", "2h", 0.5, 0.5, 0.3274], ["Zn", "1b", 0, 0, 0.5]], "relaxed_in": "r²SCAN", "starting_structure": "a calculated one from the Alexandria database"}, "values": {"magnetic_order": "antiferromagnetic", "kind_of_order_is_decided_in_this_method": true, "net_moment_μB_per_formula_unit": 0.0, "site_moments_μB": {"V": [1.36, -1.36], "Fe1": [2.41, -2.41], "Fe2": [2.24, -2.24]}, "list_of_orders": [{"order": "the ground state's order (spins opposed in all of the Fe2–V pairs at 2.52 Å, all of the Fe1–V pairs at 2.58 Å, all of the Fe2–Fe2 pairs at 2.79 Å and none of the Fe1–Fe1 pairs at 3.01 Å)", "energy_meV_per_magnetic_atom": -2.7}, {"order": "Fe opposed to V (spins opposed in all of the Fe2–V pairs at 2.52 Å, all of the Fe1–V pairs at 2.58 Å, none of the Fe2–Fe2 pairs at 2.79 Å and none of the Fe1–Fe1 pairs at 3.01 Å)", "energy_meV_per_magnetic_atom": 0}, {"order": "spins opposed in all of the Fe2–V pairs at 2.52 Å, half of the Fe1–V pairs at 2.58 Å, all of the Fe2–Fe2 pairs at 2.79 Å and none of the Fe1–Fe1 pairs at 3.01 Å (0.6 to 1.4 μB on V)", "energy_meV_per_magnetic_atom": 40}]}, "ground_state": {"method": "r²SCAN", "program": "dft", "energy_above_hull_meV_per_atom": 113}, "notes_on_the_results": {"notes": ["By their coarse meshes of k-points, the list's energies can be several meV off.", "Spins are opposed in all of the Fe2–V pairs at 2.48 Å and in all of the Fe1–V pairs at 2.56 Å. The spins form alternating (001) layers, 1.3 to 2.9 Å apart.", "This is the lowest state found from 31 collinear starts. The list's distances and energies, per V or Fe atom, are from rougher runs with fewer k-points, on the structure relaxed from parallel spins. With the two compared states relaxed and with the full k-points, this state lies 10.2 meV per V or Fe atom below the state that parallel spins led to. Some spins of a parallel start turned over by themselves, so there is no relaxed parallel state to compare with. The list leaves out further states, from +74 up."]}}